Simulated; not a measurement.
{"material": "amorphous InGaZnO₄", "defect": "interstitial Ru", "method": "These results are calculated by density functional theory, in the hybrid HSE06 unless a key names another functional. The film is modelled by 6 periodic cells, with no surface, which were chosen from 8 for a low energy and a wide gap. First the learned potential PET-MAD-S 1.6 quenched them from the melt at about 60 K/ps, with springs to keep hot anions from pairing. r²SCAN then aged each by keeping whichever of over 100 local disturbances lowered it, and r²SCAN+rVV10 relaxed it to zero stress. Plain r²SCAN then relaxed its atoms once more. Each site is a random hollow of a cell. The film only relaxes about the defect, and isn't melted or annealed with it, so an impurity that was there during growth may be bonded otherwise. The search can move the defect by a bond or more, and to another place at each charge. Our plane-wave PAW DFT code relaxed each charge at fixed volume and spin, first in r²SCAN (500 eV) from distorted starts and from the neighbouring charges' structures, and then in HSE06 (450 eV) from the best of those, at the k-point (¼, ¼, ¼), with Γ too for the band edges. Spin–orbit coupling and zero-point motion are left out. Charged cells have Kumagai and Oba's correction, and vertical levels that of Gake et al., both in our own code, with the film's dielectric constants from perturbation theory in r²SCAN, at Γ in one to three of its cells.", "known_error": "In our tests, mostly on vacancies, H and main-group guests in oxides and nitrides, a site's thermodynamic level in HSE06 moved by 0.05 eV in VASP at the same structures (root mean square), by 0.2 in a cell four times as large, and by 0.2 with 60% more starts, which moved a mean of six sites by 0.1. Most hardly moved, and a few by 1 eV or more. Those starts moved HSE06's vertical levels by 0.4 eV, and formation energies in both HSE06 and r²SCAN by 0.2, apart from two sites in Si₃N₄. Where we compared them, HSE06's gaps of such cells lay from about 1.5 eV under measured ones (SiO₂ and AlN) to about 1 over (Nb₂O₅), so whether a level near an edge is in a real film's gap isn't settled.", "check_against_measurements": "In HSE06, eleven vertical levels in amorphous oxides were 0.9 eV from measured absorption, photoemission and detrapping energies (root mean square), which misses our bar of 0.6, though an absorption also has the attraction that these leave out. The error in a change was 1.2 eV, against 2.1 for predicting none. HSE06's thermodynamic levels in two silicate glasses failed against redox potentials in melts: under 80% of pairs were in order, and changes were worse than predicting none. A melt compensates each charge and these cells don't, and the errors follow the defect's charge, by about 1 eV for each unit.", "definitions": "A level is the Fermi level at which two relaxed charges are equal in energy, whatever barrier lies between them. A vertical level keeps the atoms of its first charge, and has no attraction between electron and hole. Each method's edges are its own highest filled and lowest empty levels of the same cell with nothing added. They can be tail states, and they and the film's own traps can lie on the miscoordinated atoms that a fast quench leaves. U is the level at which a charge gains an electron less that at which it loses one. It is given only at sites where every carrier is on or beside the defect, and the spin on the Ru changes in both steps with no bond between anions made or broken, so its mean needn't be the difference of the mean levels. A carrier counts as spread if under about half of it lies in a sphere of 15 atoms' volume. So small a cell can't hold a shallow, hydrogen-like state. A state with no unpaired electron is spin-restricted. Each method has its own state of each charge, which is the lowest that it found, except that one with a spread carrier has to be 0.7 eV lower to count, and one with a carrier trapped elsewhere 0.5 eV. Charges that weren't tried can be lower, as the film itself can trap further carriers. A bond is any contact within 0.45 Å of the covalent radii's sum that no third atom bridges at over 80°. Formation energies have the Fermi level at the method's own valence edge, and exchange atoms with hcp Ru. They leave out what the glass itself gained, where undoing the defect shows a gain. If the Ru held all the change, its formal valence would be the charge. An atom's spin or share is that in its Voronoi cell.", "charges_tried": ["+3", "+2", "+1", "0"], "charges_left_out_as_too_large_for_the_cell": ["+6", "+5", "+4"], "site": "4 of 6", "place_angstrom": [7.43, 3.41, 3.65], "the_host_cells_atoms_by_number_of_bonds_in_r2scan": {"Ga": {"4": 9, "5": 5, "6": 1}, "In": {"5": 5, "6": 10}, "O": {"3": 24, "4": 36}, "Zn": {"4": 11, "5": 4}}, "structure_before_relaxing_made_from_the_r2scan_host": {"lattice_angstrom": [[10.903, -0.011, -0.027], [-0.012, 10.698, -0.102], [-0.027, -0.1, 10.955]], "positions_angstrom": {"Ga1": [5.69, 5.49, 4.15], "Ga2": [9.83, 1.01, 4.79], "Ga3": [9.52, 4.23, 11.1], "Ga4": [4.11, -0.54, 3.29], "Ga5": [3.78, 9.61, 0.17], "Ga6": [2.34, 6.7, 9.95], "Ga7": [9.78, 8.36, 5.24], "Ga8": [8.16, 7.44, -0.08], "Ga9": [10.02, 4.22, 5.88], "Ga10": [1.46, 1.82, 6.13], "Ga11": [1.55, 4.39, 7.52], "Ga12": [-0.01, 6.71, 0.47], "Ga13": [7.14, 2.9, 5.71], "Ga14": [5.01, 8.21, 5.47], "Ga15": [5.27, 1.11, 8.09], "In16": [8.59, 1.51, 8.51], "In17": [2.72, 9.09, 8.07], "In18": [6.26, 4.55, 12.26], "In19": [7.21, 10.22, 10.59], "In20": [3.75, 6.66, 1.92], "In21": [1.58, 0.93, 1.96], "In22": [7.14, 10.53, 5.3], "In23": [9.68, 1.56, 0.81], "In24": [7.26, 4.57, 8.95], "In25": [11.16, 9.44, 10.3], "In26": [0.88, 8.36, 2.6], "In27": [9.12, 5.59, 3.28], "In28": [4.13, 5.8, 7.1], "In29": [4.2, 4.17, -1.23], "In30": [3.87, 2.98, 3.33], "O31": [9.85, 7.59, 10.16], "O32": [3.21, 2.49, 10.66], "O33": [10.76, 5.06, 7.33], "O34": [8.02, 0.63, 1.49], "O35": [9.54, 3.87, 1.92], "O36": [7.96, 1.67, 4.49], "O37": [6.08, 3.6, 10.45], "O38": [9.01, 0.54, 6.68], "O39": [3.69, 0.23, 8.37], "O40": [5.23, 7.38, 3.78], "O41": [9.3, 10.7, 9.89], "O42": [10.69, 9.85, 1.39], "O43": [1.63, 2.57, 7.81], "O44": [3.7, 7.79, 6.78], "O45": [4.45, 4.93, 2.85], "O46": [3.91, 9.66, 4.97], "O47": [2.21, 10.51, 0.02], "O48": [7.72, 8.63, 1.25], "O49": [5.56, 3.63, 4.93], "O50": [2.52, 4.99, 6.0], "O51": [9.61, 8.48, 7.1], "O52": [2.04, 9.99, 3.12], "O53": [8.32, 4.37, 5.25], "O54": [5.74, 2.71, 2.07], "O55": [2.07, 6.73, 3.03], "O56": [0.3, 5.04, -0.19], "O57": [-0.04, 4.95, 4.36], "O58": [3.71, 8.11, 9.82], "O59": [3.05, 5.4, 11.16], "O60": [10.59, 1.43, 3.07], "O61": [8.25, 6.23, 7.98], "O62": [0.65, 8.06, 4.85], "O63": [8.11, 5.48, 10.88], "O64": [6.79, 0.59, 8.94], "O65": [1.24, 7.59, 8.7], "O66": [5.65, 6.68, 0.85], "O67": [0.68, 2.01, 0.3], "O68": [3.73, 1.06, 2.41], "O69": [1.96, 3.17, 2.44], "O70": [5.79, 6.15, 5.9], "O71": [6.55, 8.85, 6.33], "O72": [7.79, 3.18, 7.49], "O73": [5.41, 5.67, 8.77], "O74": [10.7, 2.55, 5.58], "O75": [2.7, 5.26, 8.66], "O76": [1.02, 10.36, 8.58], "O77": [4.71, 2.93, 8.02], "O78": [8.9, 2.84, 10.13], "O79": [7.13, 5.43, 2.98], "O80": [0.73, 0.15, 5.84], "O81": [7.06, 8.27, 9.62], "O82": [9.15, 9.87, 4.26], "O83": [2.93, 2.13, 5.09], "O84": [6.08, 10.27, 3.39], "O85": [8.66, 7.05, 4.75], "O86": [10.09, 7.01, 2.05], "O87": [5.94, 1.32, 6.31], "O88": [4.17, 8.82, 1.79], "O89": [1.47, 7.77, 0.44], "O90": [5.23, 10.69, 0.02], "Zn91": [7.69, 8.19, 7.76], "Zn92": [10.29, 6.86, 8.16], "Zn93": [1.55, 6.1, 4.72], "Zn94": [0.2, 3.35, 3.21], "Zn95": [1.78, 3.77, 0.58], "Zn96": [10.51, 10.23, 7.29], "Zn97": [5.43, 7.18, 9.97], "Zn98": [4.33, 2.7, 6.2], "Zn99": [8.96, 9.74, 2.29], "Zn100": [1.98, 9.57, 5.04], "Zn101": [7.74, 6.07, 6.13], "Zn102": [6.83, 1.35, 2.84], "Zn103": [2.18, 1.23, 9.48], "Zn104": [4.72, 1.74, 0.7], "Zn105": [6.16, 8.3, 2.34], "Ru106": [7.43, 3.41, 3.65]}}, "gap_in_hse06_ev": 2.78, "gap_in_r2scan_ev": 1.63, "levels": [{"charges": "+3/+2", "above_valence_edge_in_hse06_ev": 2.41, "below_conduction_edge_in_hse06_ev": 0.37, "above_valence_edge_in_r2scan_ev": 1.49}, {"charges": "+2/+1", "above_valence_edge_in_hse06_ev": 3.01, "below_conduction_edge_in_hse06_ev": -0.22, "above_valence_edge_in_r2scan_ev": 2.0, "notes_on_hse06": ["Here it lies above the conduction edge, so charge +1 is at best metastable."]}, {"charges": "+1/0", "above_valence_edge_in_hse06_ev": 3.65, "below_conduction_edge_in_hse06_ev": -0.87, "above_valence_edge_in_r2scan_ev": 2.73, "notes_on_hse06": ["Here it lies above the conduction edge, so charge 0 is at best metastable."]}], "vertical_levels": [{"from_charge": "+2", "to_charge": "+3", "above_valence_edge_in_hse06_ev": 1.19, "below_conduction_edge_in_hse06_ev": 1.59}, {"from_charge": "+1", "to_charge": "+2", "above_valence_edge_in_hse06_ev": 1.88, "below_conduction_edge_in_hse06_ev": 0.91}, {"from_charge": "0", "to_charge": "+1", "above_valence_edge_in_hse06_ev": 2.45, "below_conduction_edge_in_hse06_ev": 0.33}], "u_by_charge_in_hse06_ev": {"+2": 0.6, "+1": 0.64}, "states_in_hse06": [{"charge": "+3", "unpaired_electrons": 1, "carriers": "on or beside the defect", "lowest_of_the_charges_tried_at_fermi_levels": "below 2.41 eV", "formation_energy_in_r2scan_ev": -1.9, "correction_included_in_hse06_ev": 1.85, "bonds_of_the_added_Ru": "O at 1.93, O at 2.05, O at 2.08, O at 2.11, O at 2.14, O at 2.15 Å", "atoms_with_most_spin": [{"atom": "Ru106", "spin": 0.81}, {"atom": "O54", "spin": 0.11, "from_the_added_atom_angstrom": 1.9, "bonds": "Ru at 1.93, Zn at 1.93, In at 2.12 Å"}], "other_minima": [{"uncorrected_energy_over_this_in_hse06_ev": 0.11, "unpaired_electrons": 1}, {"uncorrected_energy_over_this_in_hse06_ev": 0.51, "unpaired_electrons": 3}, {"uncorrected_energy_over_this_in_hse06_ev": 1.03, "unpaired_electrons": 5}], "unpaired_electrons_tried_in_either_method": [1, 3, 5], "starts": {"HSE06": 5, "r²SCAN": 19}, "largest_force_ev_per_angstrom": 0.016, "relaxed_positions_of_atoms_that_moved_over_0.15_angstrom": {"Ga2": [10.09, 0.93, 4.56], "Ga3": [9.29, 4.03, 11.53], "Ga8": [8.15, 7.3, -0.17], "Ga9": [10.15, 4.3, 5.79], "Ga10": [1.56, 1.92, 6.09], "Ga13": [7.91, 2.31, 6.32], "Ga14": [4.97, 8.35, 5.46], "In16": [8.66, 1.51, 8.98], "In18": [6.13, 4.62, 12.18], "In19": [7.31, 10.04, 10.62], "In20": [3.6, 6.59, 1.81], "In21": [1.85, 1.06, 1.81], "In22": [7.19, 10.46, 5.02], "In23": [9.85, 1.14, 0.97], "In24": [7.13, 4.64, 8.98], "In25": [11.25, 9.3, 10.22], "In26": [0.98, 8.49, 2.54], "In27": [9.16, 5.88, 3.29], "In29": [4.05, 4.15, -1.39], "O31": [9.84, 7.4, 10.17], "O34": [8.05, 0.3, 1.57], "O35": [9.28, 3.88, 2.43], "O36": [8.24, 1.58, 4.55], "O37": [5.88, 3.55, 10.44], "O38": [9.03, 0.89, 7.0], "O39": [3.85, 0.2, 8.46], "O41": [9.35, 10.48, 9.9], "O48": [7.66, 8.35, 1.25], "O49": [5.69, 3.46, 4.53], "O52": [2.06, 10.17, 3.09], "O53": [8.35, 4.05, 5.46], "O54": [6.57, 2.82, 2.07], "O56": [0.06, 4.87, 0.3], "O57": [-0.05, 5.13, 4.32], "O59": [2.92, 5.34, 11.08], "O60": [10.75, 1.41, 2.91], "O63": [7.99, 5.33, 10.95], "O64": [6.68, 0.83, 9.3], "O65": [1.22, 7.73, 8.76], "O68": [4.04, 1.15, 2.46], "O70": [5.79, 5.78, 5.93], "O72": [8.08, 3.2, 7.94], "O74": [10.9, 2.67, 5.3], "O77": [4.85, 2.93, 7.93], "O78": [8.83, 2.51, 10.77], "O80": [0.66, 0.29, 5.78], "O83": [3.12, 2.17, 5.19], "O84": [6.01, 10.09, 3.34], "O85": [8.68, 6.97, 4.95], "O86": [10.08, 7.23, 2.1], "O87": [6.28, 1.27, 6.38], "O90": [5.38, 10.68, 0.31], "Zn93": [1.54, 6.25, 4.74], "Zn96": [10.48, 10.38, 7.32], "Zn98": [4.77, 2.72, 6.05], "Zn99": [8.97, 9.38, 2.26], "Zn101": [7.68, 5.85, 6.19], "Zn102": [6.29, 0.91, 2.21], "Zn104": [5.18, 1.81, -0.2], "Zn105": [6.03, 8.21, 2.31]}}, {"charge": "+2", "unpaired_electrons": 0, "carriers": "on or beside the defect", "lowest_of_the_charges_tried_at_fermi_levels": "above 2.41 eV", "formation_energy_in_r2scan_ev": -0.41, "correction_included_in_hse06_ev": 1.02, "bonds_of_the_added_Ru": "O at 2.07, O at 2.12, O at 2.12, O at 2.17, O at 2.20, O at 2.30 Å", "other_minima": [{"uncorrected_energy_over_this_in_hse06_ev": 0.07, "unpaired_electrons": 0}, {"uncorrected_energy_over_this_in_hse06_ev": 0.2, "unpaired_electrons": 2}, {"uncorrected_energy_over_this_in_hse06_ev": 0.48, "unpaired_electrons": 4}], "unpaired_electrons_tried_in_either_method": [0, 2, 4], "starts": {"HSE06": 4, "r²SCAN": 23}, "largest_force_ev_per_angstrom": 0.035, "relaxed_positions_of_atoms_that_moved_over_0.15_angstrom": {"Ga1": [5.54, 5.52, 4.13], "Ga2": [10.04, 0.93, 4.61], "Ga3": [9.33, 4.03, 11.47], "Ga13": [7.83, 2.33, 6.29], "In16": [8.72, 1.47, 8.91], "In18": [6.14, 4.66, 12.19], "In20": [3.62, 6.65, 1.8], "In21": [1.78, 1.04, 1.86], "In22": [7.17, 10.43, 5.15], "In23": [9.87, 1.15, 0.92], "In25": [11.25, 9.29, 10.22], "In27": [9.14, 5.82, 3.28], "In29": [4.1, 4.13, -1.35], "O31": [9.85, 7.41, 10.17], "O34": [8.1, 0.31, 1.54], "O35": [9.29, 3.88, 2.36], "O36": [8.17, 1.54, 4.52], "O37": [5.93, 3.57, 10.46], "O38": [9.05, 0.88, 6.88], "O41": [9.39, 10.49, 9.91], "O45": [4.43, 4.95, 2.71], "O48": [7.68, 8.4, 1.27], "O49": [5.58, 3.56, 4.62], "O53": [8.33, 4.05, 5.46], "O54": [6.05, 2.78, 2.06], "O56": [0.1, 4.88, 0.2], "O57": [-0.06, 5.1, 4.33], "O60": [10.7, 1.39, 2.93], "O63": [8.02, 5.35, 10.96], "O68": [3.9, 1.14, 2.36], "O70": [5.76, 5.97, 5.91], "O72": [8.08, 3.18, 7.93], "O74": [10.87, 2.64, 5.31], "O78": [8.83, 2.52, 10.7], "O83": [3.1, 2.13, 5.15], "O85": [8.68, 6.94, 4.94], "O86": [10.08, 7.18, 2.09], "O87": [6.23, 1.28, 6.41], "O90": [5.33, 10.71, 0.15], "Zn98": [4.69, 2.65, 6.09], "Zn99": [9.0, 9.4, 2.28], "Zn101": [7.66, 5.85, 6.19], "Zn102": [6.73, 1.08, 2.58], "Zn104": [4.94, 1.89, 0.56]}}, {"charge": "+1", "unpaired_electrons": 1, "carriers": "on or beside the defect", "formation_energy_in_r2scan_ev": 1.59, "correction_included_in_hse06_ev": 0.35, "bonds_of_the_added_Ru": "O at 2.01, O at 2.02, O at 2.03, O at 2.10, Ga at 2.35 Å", "atoms_with_most_spin": [{"atom": "Ru106", "spin": 0.89}], "other_minima": [{"uncorrected_energy_over_this_in_hse06_ev": 0.09, "unpaired_electrons": 5, "carriers": "some away from the defect"}, {"uncorrected_energy_over_this_in_hse06_ev": 0.25, "unpaired_electrons": 3, "carriers": "some away from the defect"}, {"uncorrected_energy_over_this_in_hse06_ev": 0.39, "unpaired_electrons": 5, "carriers": "some away from the defect"}, {"uncorrected_energy_over_this_in_hse06_ev": 0.68, "unpaired_electrons": 3, "carriers": "some away from the defect"}, {"uncorrected_energy_over_this_in_hse06_ev": 1.03, "unpaired_electrons": 5, "carriers": "some away from the defect"}], "unpaired_electrons_tried_in_either_method": [1, 3, 5], "starts": {"HSE06": 9, "r²SCAN": 28}, "largest_force_ev_per_angstrom": 0.027, "relaxed_positions_of_atoms_that_moved_over_0.15_angstrom": {"Ga1": [5.62, 5.58, 4.25], "Ga2": [9.89, 0.89, 4.66], "Ga3": [10.01, 3.6, 11.14], "Ga8": [8.01, 7.4, -0.11], "Ga9": [10.21, 4.25, 5.83], "Ga10": [1.34, 1.81, 6.01], "Ga12": [-0.17, 6.64, 0.5], "Ga13": [6.51, 2.98, 6.03], "Ga15": [5.26, 0.89, 8.06], "In17": [2.69, 8.91, 8.03], "In21": [1.75, 1.12, 1.86], "In23": [9.72, 0.93, 1.08], "In24": [7.53, 4.66, 9.03], "In25": [11.12, 9.31, 10.21], "In26": [1.06, 8.43, 2.48], "In28": [4.28, 5.66, 7.05], "In30": [3.93, 2.98, 3.52], "O32": [2.99, 2.46, 10.66], "O34": [7.73, 0.94, 1.08], "O35": [9.62, 4.04, 1.96], "O36": [8.09, 1.43, 4.24], "O37": [5.74, 3.28, 10.93], "O39": [3.66, 0.03, 8.31], "O42": [10.57, 9.73, 1.33], "O43": [1.74, 2.6, 7.63], "O49": [4.91, 3.99, 5.6], "O50": [2.46, 5.11, 6.05], "O52": [2.06, 10.15, 3.04], "O53": [8.52, 4.5, 5.32], "O54": [6.03, 2.8, 2.76], "O60": [10.7, 1.35, 2.98], "O63": [7.92, 5.48, 10.97], "O64": [6.84, 0.4, 8.76], "O67": [0.28, 2.21, 0.4], "O68": [3.92, 1.15, 2.36], "O70": [5.92, 6.34, 5.93], "O72": [7.43, 3.19, 7.59], "O73": [5.49, 5.47, 8.85], "O74": [10.69, 2.55, 5.37], "O77": [4.62, 2.63, 8.23], "O78": [8.91, 3.17, 9.77], "O79": [7.16, 5.27, 3.2], "O83": [2.87, 1.97, 5.04], "O86": [10.07, 7.16, 2.1], "O87": [5.76, 1.25, 6.25], "O90": [5.15, 10.72, -0.11], "Zn95": [1.97, 3.97, 0.69], "Zn97": [5.34, 7.06, 9.97], "Zn98": [3.8, 2.6, 6.55], "Zn99": [9.09, 8.98, 2.45], "Zn102": [6.75, 1.0, 2.67], "Zn103": [2.29, 1.14, 9.35], "Ru106": [7.56, 3.35, 3.95]}}, {"charge": "0", "unpaired_electrons": 0, "carriers": "on or beside the defect", "formation_energy_in_r2scan_ev": 4.33, "bonds_of_the_added_Ru": "O at 2.07, O at 2.08, O at 2.12, O at 2.18, Ga at 2.36 Å", "other_minima": [{"uncorrected_energy_over_this_in_hse06_ev": -0.24, "unpaired_electrons": 2, "carriers": "some away from the defect"}, {"uncorrected_energy_over_this_in_hse06_ev": -0.09, "unpaired_electrons": 4, "carriers": "some away from the defect"}], "unpaired_electrons_tried_in_either_method": [0, 2, 4], "starts": {"HSE06": 3, "r²SCAN": 20}, "largest_force_ev_per_angstrom": 0.023, "relaxed_positions_of_atoms_that_moved_over_0.15_angstrom": {"Ga3": [10.07, 3.6, 11.13], "Ga6": [2.3, 6.57, 10.03], "Ga8": [8.02, 7.43, -0.16], "Ga9": [10.17, 4.25, 5.83], "Ga10": [1.32, 1.8, 5.99], "Ga12": [-0.19, 6.67, 0.46], "Ga13": [6.45, 2.99, 6.05], "Ga15": [5.3, 0.7, 8.12], "In17": [2.63, 8.79, 8.02], "In18": [6.54, 4.59, 12.15], "In20": [3.9, 6.63, 2.05], "In21": [1.81, 1.15, 1.83], "In23": [9.73, 0.97, 1.12], "In24": [7.49, 4.59, 9.05], "In26": [1.06, 8.43, 2.45], "In28": [4.23, 5.64, 7.06], "In29": [4.26, 4.04, -1.18], "In30": [3.89, 2.97, 3.58], "O32": [3.14, 2.51, 10.91], "O33": [10.7, 4.94, 7.42], "O34": [7.74, 0.95, 1.13], "O36": [8.01, 1.49, 4.31], "O37": [6.03, 3.35, 10.63], "O39": [3.74, -0.2, 8.37], "O42": [10.58, 9.75, 1.33], "O43": [1.73, 2.59, 7.61], "O44": [3.78, 7.65, 6.78], "O45": [4.27, 4.95, 3.29], "O46": [3.85, 9.54, 4.9], "O49": [4.8, 3.88, 6.07], "O50": [2.36, 5.17, 6.08], "O52": [2.07, 10.14, 2.99], "O53": [8.49, 4.48, 5.3], "O54": [5.89, 2.89, 2.39], "O56": [0.45, 5.06, -0.06], "O59": [3.19, 5.44, 11.26], "O64": [6.93, 0.28, 8.75], "O65": [1.22, 7.32, 8.68], "O67": [0.33, 2.21, 0.44], "O68": [3.92, 1.15, 2.44], "O70": [5.9, 6.31, 5.91], "O72": [7.4, 3.12, 7.62], "O73": [5.48, 5.47, 8.84], "O74": [10.67, 2.56, 5.37], "O75": [2.78, 5.11, 8.75], "O76": [1.04, 10.14, 8.51], "O77": [4.37, 2.27, 8.52], "O78": [9.0, 3.17, 9.74], "O81": [6.91, 8.23, 9.59], "O83": [2.89, 1.89, 5.08], "O86": [10.05, 7.17, 2.08], "O87": [5.73, 1.2, 6.34], "O89": [1.32, 7.77, 0.37], "O90": [5.18, 10.79, -0.11], "Zn95": [2.04, 4.03, 0.82], "Zn97": [5.33, 7.04, 9.97], "Zn98": [3.76, 2.41, 6.72], "Zn99": [9.1, 9.0, 2.44], "Zn102": [6.78, 1.13, 2.74], "Zn103": [2.65, 1.15, 9.43], "Zn104": [4.98, 1.91, 0.74], "Ru106": [7.34, 3.46, 3.92]}}]}